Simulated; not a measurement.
{"formula": "Sr3Pd4Zn4", "space_group": "I-43m", "property": "relaxed structure and formation energy", "method": {"name": "r²SCAN", "program": "dft", "known_error": "On alloys and other crystals with few anions or none in our tests, it missed measured formation enthalpies by 0.05 eV per atom and volumes by 1.5% on average. Its competing phases and elements may have used any of our builds. Put on one zero, their energies agreed within 0.13 meV per atom in nine of ten, but about one magnetic run in fifty ended in another state."}, "notes": ["A learned potential took the relaxation's first steps, and DFT finished it. No distortion of lower symmetry was looked for, except any that an order of spins or orbitals brings, so the crystal may be unstable against one.", "The hull is built from a list of measured and predicted phases of these elements, in the same method. Most of those were relaxed by a learned potential and then loosely by DFT, which in a few left the potential's cell as it was.", "In our tests the cohesive energies of 22 transition metals missed by 0.4 eV per atom on average, and a compound carries its elements' errors in proportion.", "The states at the Fermi level are averaged over about 0.1 eV.", "The formation energy is relative to fcc Sr (ferromagnetic in r²SCAN, unlike the real metal; the moments lower that metal by about 8 meV per Sr atom), fcc Pd (ferromagnetic in r²SCAN, unlike the real metal; the moments lower that metal by about 10 meV per Pd atom) and hcp Zn.", "Our list of phases has no other structure of this formula, so none was compared."], "values": {"formation_energy_eV_per_atom": -0.54, "energy_above_hull_meV_per_atom": 49, "cohesive_energy_eV_per_atom": 3.06, "band_gap_eV": 0.0, "states_at_fermi_level_per_eV_per_atom": 0.6, "unenhanced_sommerfeld_coefficient_mJ_per_K2_per_mol_of_atoms": 1.41, "density_g_per_cm3": 6.52, "volume_Å3_per_atom": 22.0, "magnetic_order": "none", "dimensions_of_bonding": 3, "is_polar": false, "nearest_neighbours_Å": {"Pd–Zn": 2.45, "Sr–Zn": 3.22}, "neighbours": {"Sr": "8 Zn (4 at 3.22 and 4 at 3.74 Å), 4 Pd at 3.25 Å and 4 Sr at 3.93 Å", "Pd": "4 Zn (1 at 2.45 and 3 at 2.60 Å), 3 Pd at 2.86 Å and 3 Sr at 3.25 Å", "Zn": "4 Pd (1 at 2.45 and 3 at 2.60 Å) and 6 Sr (3 at 3.22 and 3 at 3.74 Å)"}, "lowest_mixture_of_other_formulas": [{"formula": "SrPdZn", "space_group": "P6_3/mmc", "share_of_atoms": 0.636, "formation_energy_eV_per_atom": -0.573, "structure_is_from": "Alexandria"}, {"formula": "SrPd3Zn2", "space_group": "P6/mmm", "share_of_atoms": 0.182, "formation_energy_eV_per_atom": -0.676, "structure_is_from": "Alexandria"}, {"formula": "SrPd2Zn3", "space_group": "P6/mmm", "share_of_atoms": 0.182, "formation_energy_eV_per_atom": -0.558, "structure_is_from": "OQMD"}], "energy_above_that_mixture_meV_per_atom": 49}, "structure": {"cell": {"a": 7.851}, "sites": [["Sr", "6b", 0, 0.5, 0.5], ["Pd", "8c", 0.1286, 0.1286, 0.1286], ["Zn", "8c", 0.3089, 0.3089, 0.3089]], "relaxed_in": "r²SCAN", "before_relaxation": {"source": "a calculated one from the Alexandria database", "space_group": "I-43m", "cell": {"a": 7.932}, "sites": [["Sr", "6b", 0, 0.5, 0.5], ["Pd", "8c", 0.1283, 0.1283, 0.1283], ["Zn", "8c", 0.3083, 0.3083, 0.3083]]}}, "notes_on_the_results": {"notes": ["No lower state came from starting with parallel spins."]}, "run_times": {"relaxation_and_ground_state": ["The learned potential PET-MAD, first guess at the structure, which DFT may not use (11 atoms): 15 s on 4 vCPUs (AMD EPYC).", "r²SCAN single point, 5 runs (11 atoms): from 12 s (6×6×6 k-mesh, light settings) to 34 s (8×8×8 k-mesh) on 4 vCPUs (Intel Xeon), summing to 2.1 min.", "r²SCAN relaxation (11 atoms, 6×6×6 k-mesh, 4 steps): 30 s on 4 vCPUs (Intel Xeon).", "r²SCAN single point with band energies (11 atoms, 6×6×6 k-mesh, bands at 50 k-points): 49 s on 4 vCPUs (Intel Xeon).", "Together these used 15 vCPU-minutes."]}}